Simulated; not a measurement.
{"formula": "TiNF", "space_group": "Pmmn", "property": "band gap", "method": {"name": "HSE06, without phonons or spin–orbit coupling, but for the values that name the coupling", "program": "dft", "known_error": "We have no test on such crystals, and in our tests on other compounds of early transition metals HSE06 was usually wider than the measured gap, mostly an edge of absorption, by 0.4 to 1.0 eV."}, "notes": ["Coordinates of k are in the reciprocal axes of the conventional cell."], "caution": "The crystal's structure or ground state is in some doubt; see the notes after the results.", "structure": {"origin_choice": 2, "cell": {"a": 3.049, "b": 3.927, "c": 5.692}, "sites": [["Ti", "2a", 0.25, 0.25, 0.1435], ["N", "2b", 0.25, 0.75, 0.082], ["F", "2b", 0.25, 0.75, 0.6233]], "relaxed_in": "r²SCAN+rVV10", "starting_structure": "a calculated one from the Alexandria database"}, "values": {"band_gap_eV": 1.71, "gap_type": "direct", "valence_top_at": "zone-boundary point k = (0, 0, 0.5)", "conduction_bottom_at": "zone-boundary point k = (0, 0, 0.5)", "least_direct_gap_eV": 1.71, "band_gap_with_spin_orbit_eV": 1.71}, "ground_state": {"method": "r²SCAN+rVV10", "program": "dft", "energy_above_hull_meV_per_atom": 60, "band_gap_eV": 0.93, "magnetic_order": "none"}, "notes_on_the_results": {"notes": ["The conduction bands are as low at Γ, to within 0.01 eV.", "Spin–orbit coupling doesn't change the gap in r²SCAN on this structure, and so is taken not to change HSE06's.", "The remaining notes are on the crystal's structure and ground state.", "Another structure of this formula, one built by analogy with a form of ZrNF, in space group P4/nmm, lies 22 meV per atom below the crystal."]}, "run_times": {"this_property": ["HSE06 single point with band energies (6 atoms, 315 k-points, bands at 3 k-points): 13 s on 16 vCPUs (AMD EPYC).", "r²SCAN single point, 2 runs (6 atoms): 5 s (120 k-points) and 8 s (540 k-points) on 4 vCPUs (AMD EPYC).", "r²SCAN single point with band energies, 2 runs (6 atoms, 320 k-points): 8 s (bands at 9 k-points) and 10 s (bands at 294 k-points) on 4 vCPUs (AMD EPYC).", "r²SCAN+SOC single point with band energies (6 atoms, 210 k-points, with a search for the band edges over many further k-points): 6 s on 16 vCPUs (AMD EPYC).", "Together these used 7.1 vCPU-minutes.", "Of these, the runs added for a study of the band edges with spin–orbit coupling (methods run: r²SCAN, r²SCAN+SOC) used 3.7 vCPU-minutes.", "A calculation may also rest on runs that weren't added for it."]}}